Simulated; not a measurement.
{"step": "Al(CH3)2(Cp)* → Al(CH3)(Cp)* + CH3*", "abbreviations": {"Cp": "cyclopentadienyl, C5H5"}, "face": "RhAl(110)", "about": "Part of a network of reactions for the thermal atomic layer deposition of RhAl on itself. The slab was cut from the crystal at rev-vdW-DF2's lattice (a = 2.990 Å), and is 6.4 Å thick, with its lowest 50% of atoms held and Al and Rh outermost. In rev-vdW-DF2 it had the lowest surface energy of 8 endings of 5 low-index faces that aren't polar, each in its smallest cell, at chemical potentials midway between those of the film's equilibria with its two neighbouring solids. In rev-vdW-DF2's tests of this slab with Cl, CO and an adatom, a finer k-mesh than the energies' moved an energy of adsorption by up to 0.04 eV (2.3%), a wider cell (where the site was the same) by 0.009 eV (0.5%), and more held layers by 0.06 eV (3.7%), where the percentages are of those energies' mean size.", "method": "Plane-wave PAW DFT in our DFT code. rev-vdW-DF2 made the structures and vibrations, from starts that learned potentials proposed, and r²SCAN+rVV10, optB88-vdW and RPBE are single points on those structures. optB88-vdW is close kin to rev-vdW-DF2, so their agreement shows little, and RPBE has no dispersion, so it binds large fragments too weakly. A star marks what is adsorbed. Each fragment is alone in its cell on a clean face, where a film that grows is crowded and rough. Energies are electronic, with no zero-point energy unless they say so. The slab is Al32Rh32, with its lowest 32 atoms held, in a cell of 1.01 nm² by 25 Å, with a dipole correction. Its k-mesh is 2×2 shifted for structures and 3×3 for energies, which are extrapolated from a Gaussian smearing of 0.2 eV. Each energy had a search for lower electronic states. rev-vdW-DF2's also tested for a magnet, and the other methods have spin only where it found one. Wavenumbers are with the slab held still, so by the reduced mass the stretch of a bond to one of its atoms is too low, by up to about half where that atom is much the lighter. Reactants and products are each at their lowest found, and apart, from runs that aren't among those timed here. Free molecules and solids were relaxed in rev-vdW-DF2 too, in cells and meshes of their own, and each method has one cutoff for them and the slab. Atoms count as bonded within 1.22 times the sum of their covalent radii plus 0.1 Å, and hollows of different stacking aren't told apart.", "search": "The learned potential PET-MAD began 18 scans and 40 guesses with the bonds half made, and refined the lowest, which it also tried at 24 other places. Another learned potential climbed from 32 copies of the lowest tops. DFT tried 3 of the lowest paths, and a lower one may exist. Moves between sites and conformers are taken to be faster than the step. One calculator jumped between all these structures, which is the likely cause of any warning on its trajectory's energy.", "known_errors": ["Against 15 barriers of small molecules on Ru, Rh, Ir and NiAl, derived from measurements (three are those of functionals that match molecular beams, one of them RPBE), the mean absolute error was 0.41 eV (46% of the mean size) in rev-vdW-DF2, 0.50 (55%) in r²SCAN+rVV10, 0.35 (39%) in optB88-vdW and 0.16 (18%) in RPBE. On average rev-vdW-DF2 put the 7 from the gas 0.56 eV (77%) too low, the 5 splittings on the surface 0.29 eV (31%) too low and the 3 recombinations 0.28 eV (22%) too high. In rev-vdW-DF2, 29 differences between them of over 0.2 eV (0.87 on average) were 58% off, and 86% had the right sign. So rev-vdW-DF2 missed our pass mark (0.2 eV and 25%, with differences under 50% off and 85% right in sign). RPBE met it. Trends between faces are barely tested. No measured case had a halogen, a precursor or a large ligand, or was on Mo or a silicide.", "In all 26 whole reactions that were checked against tabulated enthalpies (of metal halides, carbonyls and RuO₄), all four methods put the way from the gaseous precursor to the film too far uphill, by a mean 1.6 to 1.9 eV a molecule (47% to 57% of the mean size). Their spread doesn't show this error, and how it's shared among the steps is unknown.", "A random 162 steps were searched again on PET-MAD alone, about three times as hard and from another seed. In rev-vdW-DF2 its top was over 0.1 eV lower (about 14% of a typical barrier) in 24, and that much higher in 11. Only 10 of the lower ones were converged saddles that lead to the products, and those were at most 0.5 eV lower.", "As a test of the program alone, VASP made r²SCAN+rVV10 single points on the same structures for 1099 steps of smaller fragments without spin. Its barriers differed from our DFT code's by a mean 0.004 eV (0.6% of their mean size), and by at most 0.03."], "outcome": "The top is a saddle that was converged on DFT's forces, with a negative curvature along its mode. DFT relaxations from its two sides gave the structures before and after it. Those could stop at 0.05 eV/Å, so either may be a shelf and no true minimum.", "top_above_the_reactants_eV": {"rev-vdW-DF2": 0.15, "r²SCAN+rVV10": 0.13, "optB88-vdW": 0.19, "RPBE": 0.18, "range": "0.06 eV, 37% of their mean size (0.06 eV without RPBE)"}, "top_above_the_free_molecule_eV": {"rev-vdW-DF2": -2.27, "r²SCAN+rVV10": -2.69, "optB88-vdW": -1.98, "RPBE": -0.34, "range": "2.35 eV, 129% of their mean size (0.71 eV without RPBE)", "signs": "agree"}, "reaction_energy_eV": {"rev-vdW-DF2": -0.19, "r²SCAN+rVV10": -0.25, "optB88-vdW": -0.14, "RPBE": -0.23, "range": "0.11 eV, 54% of their mean size (0.11 eV without RPBE)", "signs": "agree"}, "rates": {"about": "By transition-state theory, at kT/h over the highest in free energy of the top and the two sides, with no tunnelling, diffusion or count of equivalent paths. Where two fragments meet, a constant is per site, and is to be multiplied by both coverages. The adsorbate's atoms vibrate harmonically on a rigid slab, with imaginary modes and those under 50 cm⁻¹ raised to that, which understates the entropy of what is loosely bound.", "°C": [200, 300, 400], "forward": {"rev-vdW-DF2_zero_point_change_to_the_top_eV": -0.04, "rev-vdW-DF2_prefactor_over_the_top_at_300_°C_per_s": "5.3e+12", "log10_rate_constant_per_s": {"rev-vdW-DF2": [11.6, 11.8, 12.0], "r²SCAN+rVV10": [11.8, 12.0, 12.1], "optB88-vdW": [11.2, 11.5, 11.7], "RPBE": [11.3, 11.6, 11.8], "range": [0.6, 0.5, 0.4], "range_without_RPBE": [0.6, 0.5, 0.4]}}, "backward": {"rev-vdW-DF2_zero_point_change_to_the_top_eV": 0.0, "rev-vdW-DF2_prefactor_over_the_top_at_300_°C_per_s": "2.7e+12", "log10_rate_constant_per_s": {"rev-vdW-DF2": [8.9, 9.5, 10.0], "r²SCAN+rVV10": [8.4, 9.1, 9.6], "optB88-vdW": [9.0, 9.6, 10.0], "RPBE": [8.1, 8.9, 9.4], "range": [0.9, 0.7, 0.6], "range_without_RPBE": [0.6, 0.5, 0.4]}}, "from_the_gas": {"about": "Of an ideal gas that is trapped at every collision, and then either leaves or takes this step, on 15 sites a nm².", "collisions_per_site_and_s_at_10_Pa": [7300.0, 6600.0, 6100.0], "log10_chance_per_collision": {"rev-vdW-DF2": [0.0, 0.0, 0.0], "r²SCAN+rVV10": [0.0, 0.0, 0.0], "optB88-vdW": [0.0, 0.0, 0.0], "RPBE": [-4.0, -4.6, -5.0], "range": [4.0, 4.6, 5.0], "range_without_RPBE": [0.0, 0.0, 0.0]}}}, "in_rev-vdW-DF2": {"apart": {"Al(CH3)2(Cp)*": "Al to 1 Al and 2 Rh; C to 1 Rh (×5); C to 1 Al", "Al(CH3)(Cp)*": "Al to 2 Al and 2 Rh; C to 1 Rh (×4); C to 1 Al", "CH3*": "C to 1 Al and 2 Rh"}, "along_the_path": {"before": {"eV_against_the_top_on_the_structures_mesh": -0.18, "parting_Al1–C2_Å": 2.25, "bonded": "Al to 1 Al and 2 Rh; C to 1 Rh (×5); C to 1 Al"}, "top": {"eV_against_the_top_on_the_structures_mesh": 0.0, "parting_Al1–C2_Å": 3.23, "bonded": "Al to 2 Al and 2 Rh; C to 1 Al and 1 Rh; C to 1 Al; C to 1 Rh (×4)"}, "after": {"eV_against_the_top_on_the_structures_mesh": -0.04, "parting_Al1–C2_Å": 3.65, "bonded": "Al to 1 Al and 2 Rh; C to 1 Al and 1 Rh; C to 1 Al; C to 1 Rh (×4)"}}, "at_the_top": {"bonds_to_the_slab_Å": {"Al1–Rh(s)": [2.43, 2.63], "Al1–Al(s)": [2.6, 3.15], "C2–Rh(s)": [2.3], "C2–Al(s)": [2.49], "C10–Al(s)": [2.33], "C12–Rh(s)": [2.27], "C14–Rh(s)": [2.25], "C16–Rh(s)": [2.26], "C18–Rh(s)": [2.25]}, "own_bonds_Å": {"Al1–C6": 1.97, "Al1–C10": 2.23, "C10–C12": 1.51, "C12–C14": 1.43, "C14–C16": 1.48, "C10–C18": 1.51, "C16–C18": 1.43}, "bader_charge_e": -0.14, "bader_charges_e": {"Al1": 1.97, "C2": -0.38, "C6": -0.71, "C10": -0.67, "C12": -0.12, "C14": -0.13, "C16": -0.14, "C18": -0.12}, "work_function_eV": {"clean": 5.05, "with_it": 4.05}, "d_band_centre_of_the_bonded_atoms_when_clean_eV": -1.61, "largest_move_of_a_slab_atom_Å": 0.18, "wavenumbers_cm-1": "89i 83 102 121 137 142 157 158 215 217 242 268 313 325 328 350 521 547 567 624 636 662 684 746 752 796 798 857 903 909 944 951 970 1032 1038 1148 1176 1201 1222 1286 1316 1317 1354 1394 1403 1406 2630 2864 2896 2920 2987 2993 3002 3068 3071 3080 3089", "structure_Å": "Al1 0.00 0.00 1.87; C2 1.05 3.05 1.79; H3 0.16 3.55 2.22; H4 1.34 2.27 2.51; H5 1.90 3.79 1.88; C6 -0.63 0.52 3.66; H7 -1.49 1.21 3.58; H8 0.14 1.00 4.28; H9 -0.98 -0.37 4.20; C10 1.89 -1.12 2.24; H11 1.58 -0.90 3.29; C12 3.31 -0.64 2.06; H13 3.63 0.31 2.48; C14 4.19 -1.77 2.02; H15 5.21 -1.76 2.42; C16 3.37 -3.00 2.01; H17 3.75 -3.93 2.43; C18 1.99 -2.62 2.06; H19 1.23 -3.27 2.50; Al(s) -1.93 1.62 -0.02; Al(s) 1.55 -0.84 -0.05; Rh(s) -1.05 -0.81 -0.18; Rh(s) 0.73 1.67 -0.03; Al(s) -0.27 4.02 -0.09; Rh(s) 4.13 -0.88 -0.05; Rh(s) 2.46 -3.28 -0.04"}}, "notes": ["No barrier was sought between the gas and its adsorbed state."], "doubts": ["Some of these results are doubtful; see the notes after them."], "notes_on_the_results": {"doubts": ["Al(CH3)2(Cp)* has a ring that lies on the slab, and holds its Al by only one carbon, so it's well on the way to splitting.", "Al(CH3)(Cp)* has a ring that lies on the slab, and holds its Al by only one carbon, so it's well on the way to splitting."]}, "run_times": ["a search for a fragment's poses with the learned potential PET-MAD (83 atoms): 941 s on 16 vCPUs (Intel Xeon).", "a search for a step's saddles with the learned potential PET-MAD (83 atoms): 965 s on 16 vCPUs (AMD EPYC).", "rev-vdW-DF2 search for a saddle and its ends in our DFT code, with the learned potential PET-MAD choosing the steps, 2 runs (83 atoms): 328 to 826 s each on 16 vCPUs (AMD EPYC).", "rev-vdW-DF2 relaxation of a slab in our DFT code (64 atoms): 21 s on 16 vCPUs (AMD EPYC).", "rev-vdW-DF2 single point on a slab in our DFT code, with a search for lower electronic states, 3 runs (64 to 83 atoms): 12 to 583 s each on 16 vCPUs (AMD EPYC, Intel Xeon).", "r²SCAN+rVV10 single point on a slab in our DFT code, with a search for lower electronic states, 2 runs (64 to 83 atoms): 72 to 96 s each on 16 vCPUs (AMD EPYC).", "optB88-vdW single point on a slab in our DFT code, with a search for lower electronic states, 2 runs (64 to 83 atoms): 21 to 38 s each on 16 vCPUs (AMD EPYC).", "RPBE single point on a slab in our DFT code, with a search for lower electronic states, 2 runs (64 to 83 atoms): 18 to 35 s each on 16 vCPUs (AMD EPYC).", "searches for saddles and their ends with a learned potential, and not DFT (83 atoms): 10 s on one shared H100.", "rev-vdW-DF2 force constants of an adsorbate by finite differences in our DFT code, 4 runs (83 atoms): 323 to 712 s each on 16 vCPUs (AMD EPYC, Intel Xeon)."]}